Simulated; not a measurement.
{"formula": "ZrSe3", "space_group": "P2_1/m", "property": "point defect", "of": {"defect": "Se vacancy", "site": ["Se", "2e", 0.6141, 0.25, 0.8326]}, "method": {"name": "r²SCAN+rVV10 supercell at one k-point, searched from several starting structures in PBEsol, corrected for its size, and set against HSE06's band edges", "program": "VASP 6.6.1, with our DFT code for the band edges and the permittivity, and pydefect 0.10.1 for the correction", "known_error": "Seven anion vacancies' levels were 0.6 eV from measured ones on average; formation energies were 0.5 eV off for Schottky and Frenkel pairs, nearly all in halides, and a like calculation of neutral oxygen vacancies was 0.8 eV off."}, "notes": ["Only the nearest neighbours are listed, so longer bonds may be left out."], "caution": "The crystal's structure or ground state is in some doubt; see the notes after the results.", "structure": {"cell": {"a": 5.438, "b": 3.762, "c": 9.494, "beta": 97.56}, "sites": [["Zr", "2e", 0.2144, 0.25, 0.3435], ["Se", "2e", 0.0446, 0.25, 0.8267], ["Se", "2e", 0.6141, 0.25, 0.8326], ["Se", "2e", 0.737, 0.25, 0.4456]], "relaxed_in": "r²SCAN+rVV10", "starting_structure": "a measured one from the Crystallography Open Database"}, "values": {"host_band_gap_eV": 1.04, "stable_charges": [0], "transition_levels": [], "formation_energy_with_fermi_level_at_valence_band_top_eV": {"0": 0.57}, "formation_energy_with_fermi_level_in_mid_gap_eV": 0.57, "growth_for_these_energies": {"favours_the_defect": "most", "chemical_potentials_from_elements_at_0_K_eV": {"Se": -0.26}, "in_equilibrium_with": ["solid ZrSe₂ from the Materials Project"]}, "opposite_growth": {"chemical_potentials_from_elements_at_0_K_eV": {"Se": 0.0}, "in_equilibrium_with": ["elemental Se"], "adds_to_formation_energy_eV": 0.26}}, "ground_state": {"method": "r²SCAN+rVV10", "program": "our DFT code", "energy_above_hull_meV_per_atom": 0, "magnetic_order": "none"}, "notes_on_the_results": {"notes": ["Charges from +2 to −2 were calculated, in a supercell of 48 atoms whose images lie 10.3 Å apart. There, at one mean-value k-point, away from Γ, VASP relaxed twelve defect structures with PBEsol, and then, with r²SCAN+rVV10, the best at each charge that the defect held. A relaxation stops, often at its first step in the second functional, once it is predicted to gain under 4 meV more in the first or 8 meV in the second, and that gain is counted. One that runs out of steps may have up to 50 meV left. The size correction (after Kumagai and Oba) uses a static permittivity of 6.9 to 17.4 by axis. Of three sites it is on the one that is lowest at a charge of 0, by 0.00 and 2.36 eV in PBEsol. Its other charges were started only there, and on another site its levels may differ.", "Aligned by the mean electrostatic potential, HSE06's valence-band top lies 0.21 eV below r²SCAN+rVV10's, and its conduction-band bottom 0.22 eV above r²SCAN+rVV10's, whose gap is 0.61 eV with the supercell's settings. Unless it is said below, a deep level stays put while those edges move, so its depth changes by that edge's shift.", "The defect is neutral at every Fermi level, with no level in the gap.", "At a charge of 0, one Se atom nearby moves 1.2 Å, to lie between two empty sites, and then has 2 Zr at 2.57 Å.", "The remaining notes are on the crystal's structure and ground state.", "At its size, the gap in r²SCAN+rVV10 is typically 20 to 40% too narrow, by our tests, and can be under half the real one."]}, "run_times": {"this_property": ["Our DFT code, r²SCAN single point, 2 runs (8 atoms): 15 s (48 k-points) and 20 s (210 k-points) on 4 vCPUs (Intel Xeon).", "Our DFT code, r²SCAN single point with band energies (8 atoms, 120 k-points, bands at 191 k-points): 21 s on 16 vCPUs (Intel Xeon).", "Our DFT code, r²SCAN single point with band energies, 4 runs (8 atoms, 120 k-points): from 7 s (bands at 4 k-points) to 17 s (bands at 29 k-points) on 4 vCPUs, summing to 49 s.", "Our DFT code, HSE06 single point with band energies (8 atoms, 80 k-points, bands at 4 k-points): 56 s on 16 vCPUs (AMD EPYC).", "Our DFT code, r²SCAN DFPT Γ-point phonons, permittivity and Born charges with their ground state (8 atoms, 120 k-points, 480-point k-mesh for the density and further k-points of its own for the field's response): 7.6 min on 16 vCPUs (Intel Xeon).", "pydefect, finite-size charge corrections, 8 runs: 2 s each on 4 vCPUs (Intel Xeon), summing to 16 s.", "Its runs, timed or not, include those on the perfect crystal, and any on an element, but not those behind its hull of competing phases."]}}